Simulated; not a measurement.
{"material": "amorphous Lu₁O₁.₂₉N₀.₁₄ on GaN", "family": "amorphous insulators on GaN and silicon carbide", "design": {"channel": "GaN", "host": "Lu", "guest": null, "share": 0.3, "nitrogen": 0.1}, "what": "one cell of amorphous Lu₁O₁.₂₉N₀.₁₄", "formula": "Lu42N6O54", "method": "Quenched from the melt with the learned potential PET-MAD, which also gave the vibrations, and relaxed with its cell in r²SCAN (our DFT code). The gap with vibrations is from one snapshot, so its difference from the gap at rest is noisy. A gap is at Γ. It passes over one filled level for every 20 anions, and up to as many empty ones that are spread over fewer than ten atoms. The optical permittivity is from r²SCAN in VASP.", "check_against_measurements": {"summary": "Barriers for holes were compared with 18 photoemission values from three groups, mostly of simple oxides on GaN. A change of insulator within one group's values was 0.63 eV off, against 1.03 eV for predicting no change, but among the metal oxides alone it was hardly better than predicting no change. Barriers for electrons failed the same check (1.6 eV off, no better than no change), and oxynitrides, the interface's own dipole and the other properties are unchecked.", "properties": {"barrier for holes": {"bar": "missed, with an error in a change of 0.63 eV, where 0.5 was allowed and predicting no change gives 1.03", "least_change_taken_as_resolved": "0.65 eV"}}, "failed": {"barrier for electrons": "an error in a change of 1.63 eV, against a bar of 0.50 and 1.60 for predicting no change"}}, "known_limit": "Against 12 measured cases on GaN and SiC, ten of this method's conduction edges were within about 0.8 eV, as often high as low. MgO's was about 3 eV too low, and that of an oxide of Al and Ti 1.5 eV too high. So a change in the barrier for electrons between insulators was no better than predicting none.", "caveats": ["By our own rule, a cell is partly crystallised if its cations' strongest Bragg peak is over half a perfect crystal's. Glassy ones have 0.15 to 0.4 of it, and some lie between.", "The hybrid's gaps of these glasses can miss those of real films by about 2 eV either way. Silica's is 9.9 eV against a measured 8.9 (Afanas'ev and Stesmans, 2000), and MgO's barriers on GaN are 2.3 eV for holes and 0.1 for electrons, against a measured 1.2 and 2.8 (Supardan and colleagues, 2019)."], "quench_ps": 14.1, "partly_crystallised": true, "density_g_cm3": 9.546, "optical_permittivity_zz": 3.982, "gap_ev": {"r2scan": 2.854, "hse06": 3.713, "dielectric_dependent_pbe0": 4.445, "dielectric_dependent_pbe0_with_vibrations": 4.339}, "cations": {"Lu": {"anions_around": 5.929, "median_bond_angstrom": 2.227}}, "largest_force_left_ev_angstrom": 0.056, "structure_from_learned_potential": {"lattice_angstrom": [[11.277, 0.0, 0.0], [0.0, 11.277, 0.0], [0.0, 0.0, 11.277]], "sites_fractional": [["O", 0.2373, 0.8418, 0.2958], ["O", 0.7577, 0.3994, 0.3895], ["Lu", 0.9487, 0.9911, 0.662], ["O", 0.5678, 0.1503, 0.5622], ["Lu", 0.8942, 0.5234, 0.503], ["Lu", 0.686, 0.7971, 0.5932], ["N", 0.9758, 0.117, 0.3382], ["Lu", 0.3988, 0.6095, 0.7424], ["O", 0.0002, 0.8289, 0.2478], ["O", 0.5365, 0.1565, 0.8287], ["Lu", 0.1501, 0.7564, 0.9018], ["O", 0.3316, 0.7226, 0.8734], ["Lu", 0.4236, 0.9047, 0.6305], ["O", 0.8073, 0.9663, 0.7806], ["O", 0.2673, 0.0321, 0.0405], ["Lu", 0.387, 0.7539, 0.3735], ["Lu", 0.1997, 0.9745, 0.4254], ["Lu", 0.1254, 0.7406, 0.5753], ["O", 0.0442, 0.6291, 0.4394], ["Lu", 0.6798, 0.1058, 0.711], ["O", 0.7606, 0.6898, 0.7369], ["Lu", 0.4297, 0.3124, 0.7658], ["Lu", 0.6485, 0.7247, 0.3142], ["Lu", 0.8483, 0.4535, 0.2287], ["O", 0.4802, 0.1304, 0.3302], ["O", 0.0117, 0.0687, 0.0693], ["O", 0.7334, 0.6135, 0.1832], ["O", 0.5125, 0.8769, 0.9706], ["N", 0.9635, 0.3225, 0.1488], ["N", 0.2705, 0.3079, 0.6333], ["Lu", 0.36, 0.4028, 0.0257], ["N", 0.0456, 0.9124, 0.516], ["O", 0.2989, 0.199, 0.8633], ["Lu", 0.675, 0.4835, 0.8027], ["N", 0.0059, 0.4901, 0.655], ["O", 0.5248, 0.4625, 0.6828], ["O", 0.5174, 0.1002, 0.0726], ["O", 0.0004, 0.8323, 0.0015], ["O", 0.3313, 0.4553, 0.8484], ["N", 0.4192, 0.5568, 0.121], ["Lu", 0.396, 0.4732, 0.2984], ["Lu", 0.6171, 0.0327, 0.4248], ["Lu", 0.8732, 0.7526, 0.1277], ["Lu", 0.6152, 0.4932, 0.5137], ["O", 0.292, 0.8169, 0.525], ["O", 0.3149, 0.0628, 0.5443], ["O", 0.7439, 0.6542, 0.472], ["Lu", 0.6263, 0.9422, 0.1102], ["O", 0.5923, 0.9341, 0.7148], ["Lu", 0.8756, 0.1563, 0.1716], ["Lu", 0.6389, 0.2273, 0.9812], ["O", 0.4582, 0.3236, 0.1748], ["O", 0.0395, 0.779, 0.7401], ["O", 0.518, 0.728, 0.6638], ["O", 0.7387, 0.2742, 0.8231], ["O", 0.9796, 0.5859, 0.1549], ["O", 0.0019, 0.379, 0.4114], ["O", 0.5931, 0.6235, 0.9149], ["Lu", 0.9337, 0.6242, 0.7771], ["Lu", 0.4127, 0.0327, 0.9124], ["O", 0.2137, 0.091, 0.2742], ["O", 0.8773, 0.1754, 0.6258], ["O", 0.7669, 0.4422, 0.6337], ["Lu", 0.1353, 0.1744, 0.968], ["O", 0.0909, 0.5786, 0.8925], ["O", 0.2105, 0.7574, 0.0872], ["Lu", 0.9104, 0.9381, 0.3781], ["O", 0.7588, 0.0821, 0.0394], ["Lu", 0.1676, 0.44, 0.7578], ["Lu", 0.1224, 0.6794, 0.2599], ["O", 0.7778, 0.9579, 0.5214], ["Lu", 0.1709, 0.4639, 0.4893], ["O", 0.5406, 0.3868, 0.937], ["O", 0.5463, 0.8568, 0.4553], ["O", 0.2623, 0.3399, 0.3676], ["Lu", 0.9999, 0.4519, 0.005], ["Lu", 0.1089, 0.2588, 0.2735], ["O", 0.7558, 0.8751, 0.2544], ["O", 0.0541, 0.3238, 0.8683], ["Lu", 0.2205, 0.1195, 0.705], ["O", 0.2423, 0.5822, 0.6354], ["Lu", 0.607, 0.282, 0.2874], ["O", 0.5076, 0.369, 0.4219], ["O", 0.7357, 0.149, 0.3246], ["O", 0.2638, 0.5923, 0.3604], ["O", 0.7559, 0.8405, 0.0023], ["O", 0.5055, 0.8093, 0.2108], ["Lu", 0.6426, 0.7983, 0.8534], ["Lu", 0.8923, 0.9754, 0.9442], ["Lu", 0.8985, 0.3293, 0.7417], ["Lu", 0.1387, 0.9337, 0.1449], ["O", 0.8524, 0.4886, 0.8925], ["Lu", 0.3638, 0.1505, 0.1765], ["Lu", 0.3865, 0.2294, 0.4829], ["O", 0.7044, 0.3568, 0.1354], ["O", 0.0581, 0.0706, 0.8015], ["O", 0.3144, 0.9673, 0.7669], ["Lu", 0.6017, 0.5206, 0.0717], ["Lu", 0.3969, 0.7374, 0.0527], ["O", 0.224, 0.287, 0.1022], ["Lu", 0.8698, 0.2343, 0.4457], ["O", 0.5138, 0.6038, 0.3836]]}, "structure_after_r2scan": {"lattice_angstrom": [[11.257, 0.097, -0.026], [0.097, 11.076, 0.166], [-0.026, 0.166, 11.579]], "sites_fractional": [["O", 0.2308, 0.8425, 0.2998], ["O", 0.7608, 0.3977, 0.3891], ["Lu", 0.9454, 0.9731, 0.6702], ["O", 0.5459, 0.1191, 0.5622], ["Lu", 0.8979, 0.5214, 0.5059], ["Lu", 0.6737, 0.7856, 0.5889], ["N", 0.9884, 0.111, 0.3436], ["Lu", 0.4025, 0.6178, 0.7501], ["O", 0.9967, 0.8339, 0.252], ["O", 0.5409, 0.156, 0.8243], ["Lu", 0.1464, 0.7555, 0.9101], ["O", 0.3283, 0.7287, 0.8798], ["Lu", 0.4224, 0.9209, 0.6166], ["O", 0.8007, 0.9658, 0.7913], ["O", 0.2719, 0.0255, 0.0358], ["Lu", 0.3827, 0.7559, 0.3821], ["Lu", 0.1802, 0.9817, 0.4201], ["Lu", 0.1257, 0.7393, 0.5822], ["O", 0.0484, 0.6297, 0.4466], ["Lu", 0.6759, 0.0963, 0.7042], ["O", 0.7563, 0.6856, 0.7327], ["Lu", 0.4267, 0.3138, 0.7626], ["Lu", 0.6442, 0.7237, 0.3102], ["Lu", 0.8459, 0.4569, 0.2307], ["O", 0.4848, 0.1281, 0.3255], ["O", 0.016, 0.0749, 0.0696], ["O", 0.7337, 0.6199, 0.179], ["O", 0.5189, 0.8758, 0.9693], ["N", 0.9637, 0.325, 0.1576], ["N", 0.2735, 0.313, 0.63], ["Lu", 0.3682, 0.4084, 0.0259], ["N", 0.0358, 0.9079, 0.5202], ["O", 0.2955, 0.1969, 0.8552], ["Lu", 0.6778, 0.4822, 0.7971], ["N", 0.0036, 0.4917, 0.6622], ["O", 0.5263, 0.4625, 0.6813], ["O", 0.5177, 0.1024, 0.0626], ["O", 0.0028, 0.8388, 0.0076], ["O", 0.3338, 0.4554, 0.8488], ["N", 0.4331, 0.5601, 0.1179], ["Lu", 0.4005, 0.4749, 0.2949], ["Lu", 0.6203, 0.0264, 0.4189], ["Lu", 0.8769, 0.757, 0.1327], ["Lu", 0.6155, 0.4882, 0.5124], ["O", 0.2858, 0.8251, 0.5239], ["O", 0.2916, 0.0696, 0.5364], ["O", 0.741, 0.6495, 0.4688], ["Lu", 0.6259, 0.942, 0.109], ["O", 0.59, 0.9222, 0.7146], ["Lu", 0.8817, 0.1549, 0.1776], ["Lu", 0.6439, 0.226, 0.9753], ["O", 0.4552, 0.3213, 0.1778], ["O", 0.0346, 0.7857, 0.7461], ["O", 0.4999, 0.726, 0.637], ["O", 0.7468, 0.2715, 0.8234], ["O", 0.9822, 0.5882, 0.1597], ["O", 0.009, 0.3766, 0.4206], ["O", 0.5892, 0.6274, 0.8974], ["Lu", 0.9315, 0.6237, 0.78], ["Lu", 0.413, 0.0303, 0.9054], ["O", 0.2159, 0.0897, 0.2625], ["O", 0.8737, 0.168, 0.6219], ["O", 0.7691, 0.4345, 0.6322], ["Lu", 0.1426, 0.1764, 0.9681], ["O", 0.0893, 0.5773, 0.8954], ["O", 0.2092, 0.753, 0.0941], ["Lu", 0.9046, 0.9355, 0.385], ["O", 0.7636, 0.0853, 0.0486], ["Lu", 0.1669, 0.4436, 0.7628], ["Lu", 0.1207, 0.6799, 0.269], ["O", 0.771, 0.9518, 0.5298], ["Lu", 0.1791, 0.4597, 0.4949], ["O", 0.5465, 0.3895, 0.9366], ["O", 0.5446, 0.8552, 0.4455], ["O", 0.2645, 0.3402, 0.3673], ["Lu", 0.9959, 0.4506, 0.0076], ["Lu", 0.1155, 0.2607, 0.2725], ["O", 0.7497, 0.88, 0.2584], ["O", 0.0492, 0.3248, 0.873], ["Lu", 0.2131, 0.1228, 0.7015], ["O", 0.244, 0.5851, 0.6445], ["Lu", 0.611, 0.2821, 0.285], ["O", 0.5129, 0.3629, 0.4207], ["O", 0.7441, 0.1472, 0.3288], ["O", 0.2672, 0.591, 0.3628], ["O", 0.7604, 0.8444, 0.0069], ["O", 0.5016, 0.8149, 0.2083], ["Lu", 0.6564, 0.8062, 0.8566], ["Lu", 0.8953, 0.9858, 0.9472], ["Lu", 0.9027, 0.316, 0.7372], ["Lu", 0.142, 0.9348, 0.146], ["O", 0.844, 0.4999, 0.9054], ["Lu", 0.3704, 0.1473, 0.1734], ["Lu", 0.3846, 0.226, 0.48], ["O", 0.7049, 0.3603, 0.1359], ["O", 0.0507, 0.0729, 0.7995], ["O", 0.3205, 0.9741, 0.7565], ["Lu", 0.6133, 0.529, 0.0585], ["Lu", 0.3958, 0.7437, 0.0568], ["O", 0.226, 0.2908, 0.0954], ["Lu", 0.8793, 0.2313, 0.4459], ["O", 0.5133, 0.6016, 0.3806]]}, "run_times": ["r²SCAN and HSE06 on the channel's crystal in our DFT code (4 atoms): 11 s on 16 vCPUs (Intel Xeon).", "melt, quench and vibrations of the glass with PET-MAD, 6 runs (102 atoms): 1,807 to 3,813 s each on 4 vCPUs (AMD EPYC).", "r²SCAN relaxation of the glass in our DFT code, 6 runs (102 atoms): 217 to 695 s each on 16 vCPUs (AMD EPYC).", "levels of the glass in our DFT code, once with HSE06 and twice with dielectric-dependent PBE0, 6 runs (102 atoms): 584 to 1,230 s each on 16 vCPUs (AMD EPYC, Intel Xeon).", "melt and quench of the insulator on the channel with PET-MAD, 10 runs (281 atoms): 1,352 to 1,628 s each on 16 vCPUs (AMD EPYC).", "r²SCAN relaxation of the stack in our DFT code, 10 runs (371 atoms): 505 to 1,163 s each on 16 vCPUs (AMD EPYC, Intel Xeon)."]}